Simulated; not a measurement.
{"formula": "Sr3Mn2O8", "space_group": "R-3m", "property": "refractive index and optical absorption", "method": {"name": "r²SCAN+U by independent particles, moved to HSE06's gap, without excitons, local fields, phonons or spin–orbit coupling", "program": "dft", "known_error": "We have no test on magnets, and in our tests on 54 other crystals with direct gaps over 1.2 eV, it missed the refractive index measured below the gap by 3% on average."}, "notes": ["In a magnet one shift for all transitions is crude, and those within an ion's own shell, which colour many such crystals, are missing.", "The onsets share the error of HSE06's gap. In our tests on 44 magnetic insulators of 3d metals, HSE06 missed the measured gap, mostly an edge of absorption, by 0.7 eV on average, and was usually too wide.", "The remaining notes are on the crystal's structure and ground state.", "In our tests on oxides, the gap in r²SCAN with a U missed measured ones by 0.5 eV on average, and was about as often too wide as too narrow.", "r²SCAN+U can choose the wrong magnetic order, or give one to a crystal that really has none."], "caution": "Some of these results are doubtful; see the notes after them.", "structure": {"cell": {"a": 5.523, "c": 20.246}, "sites": [["Sr", "3a", 0, 0, 0], ["Sr", "6c", 0, 0, 0.2044], ["Mn", "6c", 0, 0, 0.4062], ["O", "6c", 0, 0, 0.3238], ["O", "18h", 0.1661, 0.8339, 0.5651]], "relaxed_in": "r²SCAN+U (U = 1.7 eV on Mn)", "starting_structure": "a guess, made by putting other elements into another crystal's structure, and relaxing or resizing it with learned potentials"}, "values": {"refractive_index_at_long_wavelengths": 2.01, "electronic_permittivity": 4.04, "refractive_index_at_589_nm": 2.07, "refractive_index_at_589_nm_by_polarisation": {"across c": 2.06, "along c": 2.09}, "birefringence_at_long_wavelengths": 0.028, "birefringence_at_589_nm": 0.031, "abbe_number": 21, "onset_of_direct_absorption_at_1_per_μm_eV": 3.64, "onset_above_band_gap_eV": 0.01, "onset_of_direct_absorption_at_10_per_μm_eV": 3.76, "direct_absorption_at_589_nm_per_μm": 0, "efficiency_of_an_ideal_solar_cell_0.5_μm_thick_by_direct_absorption_percent": 0.7}, "ground_state": {"method": "r²SCAN+U", "program": "dft", "energy_above_hull_meV_per_atom": 30, "magnetic_order": "antiferromagnetic"}, "notes_on_the_results": {"notes": ["Every transition is moved up by 1.40 eV, which makes the least direct gap 3.64 eV, as in HSE06. That is also its band gap, to within 0.02 eV.", "The transition across r²SCAN+U's least direct gap is weak: its Kane energy 2|p|²/m is 0.12 eV, as a mean over polarisations (0.18 across c and 0.00 along c). That is summed over the 2 transitions within about 0.03 eV of the lowest. The first transition at that point whose mean Kane energy is 1 eV or more lies 2.95 eV higher.", "Some polarisation reaches 1 per μm at 3.64 eV, and at 3.76 eV all of them do, a spread of 0.12 eV. By axis, it is first reached at 3.64 eV across c and 3.70 eV along c.", "Up to 11 eV, the mean ε₂, smoothed by 0.1 eV, has 5 peaks, of which the lowest in energy and the most prominent are 2.1 at 4.0 eV, 4.9 at 6.5 eV, 4.7 at 7.5 eV and 5.2 at 8.8 eV.", "The order of its spins splits polarisations that the given structure makes alike, so the spread of the onsets is unsure, and the birefringence may owe something to that order."]}, "run_times": {"this_property": ["HSE06 single point with band energies (26 atoms, 30 k-points, bands at 9 k-points, spin-polarised): 1.8 min on 16 vCPUs (AMD EPYC).", "r²SCAN+U single point with independent-particle optics, 2 runs (26 atoms, 128 k-points, spin-polarised): 69 s (1 k-point for the optics, 87 empty bands) and 23 min (127 empty bands, k·p interpolation between the k-points) on 16 vCPUs (AMD EPYC).", "Together these used 6.8 vCPU-hours."]}}